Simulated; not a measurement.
{"material": "amorphous SiO₂/largely crystalline HfO₂ with an oxide layer of 75% Ba and 25% Mg", "family": "dipole layers between amorphous silica and largely crystalline hafnia", "design": {"dopant": "Ba", "codopant": "Mg", "share": 25}, "added_cations_1e14_per_cm2": {"Ba": 5.44, "Mg": 1.81}, "method": "Learned potentials made this structure. NEP89 quenched the two films, and PET-MAD relaxed them, and then, with every mass set to 25 u, melted the middle of the stack at 5000 K, held it at 3200 K for 4.5 ps, cooled it to 1400 K in 9 ps and then to 100 K, and relaxed it. r²SCAN at 500 eV (PAW, Γ point, dipole correction) then relaxed it for up to 12 steps, towards 0.12 eV/Å. Atoms tagged 0 stayed where the potentials put them, and those tagged 2 moved as one body. The undoped stacks' and crystalline oxides' values were calculated beforehand in the DFT code, with the same PAW files. A threshold shift is the vacuum step of a blank, which is the same stack with a layer of HfO₂, less this stack's.", "check_against_measurements": "This method missed its check: for six elements, differences between mean shifts were 0.32 V off, where 0.25 was allowed and predicting no change gives 0.44. That supports a large change's direction, and not its size. The other quantities are unchecked. No measured shift was compared for Ba.", "limits": "There is no silicon channel, gate metal or fixed charge, and the layer was put at the interface by hand. The potentials have no explicit long-range electrostatics. PET-MAD's energies favour large dipoles more than r²SCAN's do, so it probably exaggerates differences between layers. The slab's free faces can set its gap. The melt's height is fixed by an assumed volume for each oxide, which the added thickness mostly repeats.", "note": "This is one small glass. Its step scatters from glass to glass by 0.6 to 1.2 V, depending on the layer, so only the mean of many is a prediction. A state's shares are as the DFT code divides it among the atoms, and another division would give other shares.", "zero_of_the_shifts": "The blank only adds HfO₂ to HfO₂, which should shift nothing, yet its vacuum step lies 0.26 ± 0.05 V from that of the stack with no layer, for an unknown cause. So the zero of these shifts is unsure by about that much, and those from the blank were mostly more negative than the measured ones.", "threshold_shift_of_all_cells_V": {"mean": -1.314, "standard_error": 0.082, "cells": 126, "mean_from_the_stack_with_no_layer": -1.048}, "r2SCAN": {"vacuum_step_hafnia_less_silica_eV": 0.05, "slab_gap_eV": 3.901, "highest_filled_state_shares": {"O": 0.9, "Si": 0.0, "Hf": 0.04, "Mg": 0.0, "Ba": 0.06}, "lowest_empty_state_shares": {"O": 0.69, "Si": 0.21, "Hf": 0.02, "Mg": 0.01, "Ba": 0.06}, "threshold_shift_V": -0.966, "largest_force_left_eV_per_angstrom": 0.717, "dopants": {"Ba": {"effective_coordination_number": 5.01, "oxygen_bond_angstrom": 2.672, "share_of_its_oxygens_on_Si": 0.52, "share_of_its_oxygens_on_Hf": 0.55}, "Mg": {"effective_coordination_number": 3.92, "oxygen_bond_angstrom": 1.975, "share_of_its_oxygens_on_Si": 0.38, "share_of_its_oxygens_on_Hf": 0.75}}, "Si_O_Si_bridges": 42, "oxygens_on_one_Si": 12, "O_O_bonds": 0}, "structure_from_the_learned_potentials": {"cell_angstrom": [10.5, 10.5, 30.0], "elements": "O O O O O O O O O O Si O O Si O Si O Si Si Si O O Si O Si Si O O O O O O O O O Si Si Si Si O O O O Si Si Si Si O O O O O O Si O Si Si Si O Si Si O O O Si O O O O O O O O O Hf O O Hf O O O O Hf Hf O Hf Hf O O O O O O O Hf Hf Hf O O O Hf O O O O Hf O O O O O Hf Hf O O O O Hf O O O Hf Hf O O Hf Hf O O O Hf O Hf O O Hf Hf O Hf O Hf O O O O Mg Ba Ba Ba O Ba Mg O O O Ba O Ba O O", "tags": "1111110101100110011011001100011111101000000011001010110101000101010000002122121222221111211211111221122111122212122222112121221122222111112122111111111111111111", "positions_angstrom": [[0.58, 4.495, 13.744], [2.231, 5.204, 11.887], [10.038, 9.957, 11.262], [1.572, 0.532, 10.157], [10.135, 4.766, 11.228], [10.185, 0.501, 13.727], [4.453, 9.65, 7.111], [7.944, 0.501, 12.345], [8.537, 1.467, 6.662], [8.586, 6.823, 11.291], [3.57, 4.438, 11.313], [7.376, 3.233, 5.349], [0.946, 4.693, 7.351], [5.98, 1.485, 15.327], [5.703, 0.287, 11.02], [6.876, 3.673, 9.272], [5.668, 2.308, 6.874], [6.351, 0.279, 12.536], [1.752, 2.167, 10.649], [7.638, 4.477, 6.39], [7.606, 4.613, 10.37], [6.991, 2.113, 9.722], [7.037, 1.801, 6.134], [3.736, 7.984, 9.17], [2.83, 1.267, 16.02], [0.081, 10.37, 9.819], [4.227, 7.091, 6.763], [0.634, 2.072, 6.942], [2.06, 8.692, 7.244], [0.368, 6.873, 12.532], [4.843, 4.481, 12.194], [3.72, 5.517, 10.045], [9.017, 8.677, 13.205], [0.754, 2.343, 11.877], [8.82, 6.152, 13.97], [10.15, 5.696, 7.375], [9.235, 7.129, 12.783], [1.544, 3.213, 7.68], [5.978, 0.838, 9.521], [6.539, 0.26, 5.757], [0.088, 8.867, 9.076], [5.784, 6.479, 8.739], [7.687, 3.846, 7.888], [4.573, 2.698, 8.0], [5.262, 7.85, 12.884], [4.675, 6.79, 9.872], [0.469, 8.68, 7.494], [9.09, 5.178, 6.249], [5.199, 7.444, 11.248], [5.279, 3.87, 8.914], [6.086, 9.289, 13.063], [10.352, 9.984, 6.719], [3.184, 2.85, 11.035], [9.292, 10.207, 12.694], [9.738, 0.863, 8.849], [0.724, 5.253, 12.357], [5.798, 6.813, 7.132], [8.976, 5.52, 10.38], [4.536, 1.378, 8.956], [9.944, 0.983, 7.249], [3.575, 8.362, 7.581], [6.007, 6.874, 13.88], [6.461, 5.6, 6.303], [1.288, 10.278, 18.813], [6.073, 9.755, 6.974], [5.904, 1.423, 13.613], [9.519, 5.755, 8.868], [6.605, 8.215, 6.822], [3.15, 3.108, 7.339], [6.627, 10.364, 8.389], [1.504, 2.949, 9.268], [10.481, 7.232, 6.977], [4.566, 1.199, 22.834], [4.243, 7.394, 19.469], [1.063, 7.92, 24.223], [1.061, 9.174, 22.64], [2.112, 1.956, 14.76], [6.312, 5.336, 23.123], [7.94, 5.065, 18.797], [1.066, 6.449, 22.836], [6.312, 3.961, 24.593], [8.059, 9.176, 22.64], [9.813, 5.337, 23.123], [4.565, 2.669, 24.225], [6.161, 7.185, 17.362], [4.719, 3.932, 20.52], [2.913, 1.099, 19.07], [9.735, 5.202, 20.954], [8.062, 6.452, 22.833], [8.421, 7.599, 19.289], [5.244, 4.82, 18.709], [1.066, 3.923, 22.643], [6.374, 7.942, 20.711], [6.272, 10.407, 21.042], [1.157, 8.863, 17.238], [1.011, 9.175, 20.467], [0.421, 2.377, 13.927], [2.815, 1.521, 24.651], [2.812, 3.962, 24.601], [6.387, 2.598, 20.927], [8.067, 3.719, 20.434], [9.808, 1.522, 24.65], [2.815, 6.772, 24.651], [6.312, 5.18, 21.007], [7.453, 2.565, 18.619], [9.757, 6.114, 18.779], [2.882, 4.834, 20.896], [6.312, 9.212, 24.598], [8.063, 1.204, 22.825], [4.563, 6.451, 22.832], [4.523, 2.368, 19.21], [9.81, 0.086, 23.124], [6.332, 6.562, 19.178], [6.312, 6.77, 24.65], [9.813, 6.772, 24.649], [4.569, 9.175, 22.638], [4.56, 3.924, 22.642], [2.812, 0.086, 23.123], [4.609, 10.321, 18.944], [9.71, 2.628, 20.342], [1.062, 1.199, 22.84], [6.229, 1.2, 19.439], [4.564, 7.92, 24.223], [9.814, 10.01, 20.955], [2.813, 9.213, 24.592], [8.063, 2.67, 24.219], [0.871, 3.747, 20.538], [2.362, 10.24, 16.301], [8.063, 3.928, 22.637], [6.318, 1.519, 24.648], [8.062, 7.921, 24.224], [9.811, 3.964, 24.594], [6.315, 0.084, 23.122], [0.707, 4.67, 18.799], [6.301, 3.015, 15.801], [4.646, 8.981, 20.495], [7.976, 9.177, 20.428], [0.759, 7.698, 19.134], [1.063, 2.672, 24.227], [6.94, 0.34, 15.879], [2.814, 5.334, 23.128], [9.808, 9.214, 24.595], [2.819, 10.018, 20.934], [9.779, 6.2, 16.838], [2.488, 2.09, 17.371], [9.908, 5.046, 15.279], [4.495, 8.672, 15.918], [7.973, 8.155, 15.859], [2.222, 8.495, 11.557], [7.69, 10.366, 18.905], [9.299, 1.271, 17.29], [6.592, 3.914, 17.549], [9.67, 3.064, 15.29], [3.758, 8.229, 13.316], [4.431, 1.114, 15.764], [6.753, 4.406, 13.543], [2.117, 2.206, 20.403], [2.896, 5.632, 17.979], [2.336, 7.508, 16.509], [10.001, 9.379, 16.509]]}, "structure_after_r2SCAN": {"cell_angstrom": [10.5, 10.5, 30.0], "elements": "O O O O O O O O O O Si O O Si O Si O Si Si Si O O Si O Si Si O O O O O O O O O Si Si Si Si O O O O Si Si Si Si O O O O O O Si O Si Si Si O Si Si O O O Si O O O O O O O O O Hf O O Hf O O O O Hf Hf O Hf Hf O O O O O O O Hf Hf Hf O O O Hf O O O O Hf O O O O O Hf Hf O O O O Hf O O O Hf Hf O O Hf Hf O O O Hf O Hf O O Hf Hf O Hf O Hf O O O O Mg Ba Ba Ba O Ba Mg O O O Ba O Ba O O", "tags": "1111110101100110011011001100011111101000000011001010110101000101010000002122121222221111211211111221122111122212122222112121221122222111112122111111111111111111", "positions_angstrom": [[0.636, 4.332, 13.713], [2.366, 5.187, 12.0], [9.966, 9.929, 11.259], [1.544, 0.493, 10.141], [10.281, 4.749, 11.175], [10.013, 0.379, 13.751], [4.453, 9.65, 7.111], [7.82, 0.382, 12.361], [8.537, 1.467, 6.662], [8.665, 6.769, 11.254], [3.58, 4.376, 11.224], [7.376, 3.233, 5.349], [0.946, 4.693, 7.351], [5.583, 0.919, 15.167], [5.664, 0.113, 10.92], [6.876, 3.673, 9.272], [5.668, 2.308, 6.874], [6.262, -0.049, 12.43], [1.684, 2.122, 10.635], [7.638, 4.477, 6.39], [7.687, 4.546, 10.366], [6.974, 2.109, 9.739], [7.037, 1.801, 6.134], [3.736, 7.984, 9.17], [2.462, 0.465, 15.783], [0.04, 10.35, 9.833], [4.227, 7.091, 6.763], [0.634, 2.072, 6.942], [2.06, 8.692, 7.244], [0.39, 6.772, 12.627], [5.002, 4.353, 11.854], [3.57, 5.433, 9.909], [8.976, 8.543, 13.184], [0.612, 2.238, 11.807], [8.726, 5.965, 13.864], [10.15, 5.696, 7.375], [9.239, 7.01, 12.774], [1.544, 3.213, 7.68], [5.978, 0.838, 9.521], [6.539, 0.26, 5.757], [0.088, 8.867, 9.076], [5.784, 6.479, 8.739], [7.687, 3.846, 7.888], [4.573, 2.698, 8.0], [5.19, 7.656, 12.848], [4.573, 6.693, 9.813], [0.469, 8.68, 7.494], [9.09, 5.178, 6.249], [5.011, 7.224, 11.251], [5.279, 3.87, 8.914], [6.252, 8.897, 12.793], [10.352, 9.984, 6.719], [3.09, 2.801, 11.091], [9.173, 10.078, 12.686], [9.738, 0.863, 8.849], [0.818, 5.182, 12.379], [5.798, 6.813, 7.132], [9.048, 5.452, 10.382], [4.536, 1.378, 8.956], [9.944, 0.983, 7.249], [3.575, 8.362, 7.581], [5.761, 6.604, 13.877], [6.461, 5.6, 6.303], [0.976, 9.316, 18.47], [6.073, 9.755, 6.974], [5.502, 0.9, 13.481], [9.519, 5.755, 8.868], [6.605, 8.215, 6.822], [3.15, 3.108, 7.339], [6.627, 10.364, 8.389], [1.504, 2.949, 9.268], [10.481, 7.232, 6.977], [4.225, 0.273, 22.509], [3.995, 6.569, 18.996], [0.722, 6.994, 23.898], [0.72, 8.248, 22.315], [1.934, 1.442, 14.607], [5.971, 4.41, 22.798], [7.693, 4.22, 18.486], [0.725, 5.523, 22.511], [5.971, 3.035, 24.268], [7.719, 8.25, 22.316], [9.472, 4.412, 22.798], [4.224, 1.743, 23.9], [6.01, 6.068, 16.991], [4.39, 3.016, 20.202], [2.553, 0.188, 18.802], [9.43, 4.322, 20.63], [7.722, 5.526, 22.508], [8.108, 6.747, 19.052], [4.897, 3.941, 18.444], [0.725, 2.997, 22.318], [6.038, 7.077, 20.398], [5.912, 9.538, 20.681], [0.699, 7.919, 16.918], [0.671, 8.32, 20.177], [0.323, 2.206, 13.846], [2.474, 0.595, 24.326], [2.472, 3.036, 24.277], [6.069, 1.69, 20.574], [7.735, 2.83, 20.107], [9.467, 0.597, 24.326], [2.474, 5.847, 24.326], [6.003, 4.28, 20.677], [7.106, 1.75, 18.279], [9.485, 5.314, 18.592], [2.539, 3.917, 20.541], [5.972, 8.287, 24.274], [7.723, 0.278, 22.5], [4.222, 5.525, 22.507], [4.144, 1.461, 18.924], [9.47, -0.84, 22.799], [6.017, 5.676, 18.888], [5.971, 5.844, 24.325], [9.472, 5.846, 24.324], [4.228, 8.25, 22.313], [4.219, 2.998, 22.317], [2.472, -0.839, 22.798], [4.281, 9.42, 18.58], [9.383, 1.761, 19.956], [0.721, 0.273, 22.515], [5.9, 0.335, 19.045], [4.224, 6.994, 23.898], [9.464, 9.156, 20.633], [2.472, 8.288, 24.267], [7.722, 1.744, 23.894], [0.556, 2.869, 20.203], [1.98, 9.428, 15.898], [7.722, 3.002, 22.312], [5.977, 0.594, 24.323], [7.721, 6.995, 23.899], [9.471, 3.038, 24.27], [5.974, -0.842, 22.798], [0.366, 3.807, 18.443], [5.833, 2.476, 15.563], [4.327, 8.104, 20.152], [7.632, 8.343, 20.115], [0.489, 6.766, 19.003], [0.722, 1.746, 23.902], [6.651, -0.131, 15.706], [2.473, 4.408, 22.803], [9.467, 8.288, 24.271], [2.503, 9.131, 20.607], [9.715, 5.92, 16.735], [1.991, 1.182, 17.171], [9.835, 4.852, 15.127], [4.164, 7.911, 15.989], [7.582, 7.786, 15.806], [2.18, 8.546, 11.665], [7.354, 9.476, 18.528], [9.164, 0.684, 17.04], [6.316, 3.214, 17.275], [9.516, 2.895, 15.145], [3.79, 8.272, 13.323], [4.097, 0.407, 15.672], [6.547, 4.187, 13.658], [1.707, 1.261, 20.125], [2.585, 4.702, 17.581], [2.034, 6.679, 16.185], [9.714, 8.821, 16.188]]}, "run_times": ["melt and quench of 2 cells with the learned potential PET-MAD, 64 runs (160 atoms): 1,938 to 5,224 s each on 4 vCPUs (AMD EPYC, Intel Xeon).", "r²SCAN relaxation, 127 runs (160 atoms): 118 to 1,087 s each on 16 vCPUs (AMD EPYC, Intel Xeon).", "HSE06 single point, 4 runs (160 atoms): 480 to 941 s each on 16 vCPUs (AMD EPYC, Intel Xeon)."]}